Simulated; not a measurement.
{"formula": "GdInTeO6", "space_group": "P312", "property": "magnetic ground state among collinear orders", "method": {"name": "r²SCAN", "program": "dft", "known_error": "On compounds whose moments are Gd's in our tests, it told rightly whether a magnet has a net moment or is an antiferromagnet in 74 of 88, and gave a net moment to 14 of the 68 antiferromagnets. Its competing phases and elements may have used any of our builds. Put on one zero, their energies agreed within 0.13 meV per atom in nine of ten, but about one magnetic run in fifty ended in another state."}, "notes": ["The moments are spins alone, and a site's is that within a sphere whose radius is about 0.4 of its atom's shortest bond.", "The values with spin–orbit coupling rest on a further run, with no atom moved and the spins started along c. All the others leave it out.", "The gap in r²SCAN is typically 20 to 30% too narrow, by our tests."], "caution": "Some of these results are doubtful; see the notes after them.", "values": {"magnetic_order": "ferromagnetic", "kind_of_order_is_decided_in_this_method": false, "net_moment_μB_per_formula_unit": 7.0, "magnetisation_T": 0.67, "site_moments_μB": {"Gd": 6.88}, "with_spin_orbit": {"sizes_of_spin_moments_μB": {"Gd": 6.85}, "net_spin_moment_μB_per_formula_unit": 6.97}, "without_it_on_the_same_k_points": {"sizes_of_spin_moments_μB": {"Gd": 6.88}, "net_spin_moment_μB_per_formula_unit": 7.0}}, "structure": {"cell": {"a": 5.357, "c": 4.89}, "sites": [["Gd", "1a", 0, 0, 0], ["In", "1d", "1/3", "2/3", 0.5], ["Te", "1f", "2/3", "1/3", 0.5], ["O", "6l", 0.3721, 0.0317, 0.723]], "relaxed_in": "r²SCAN", "starting_structure": "a calculated one from the Alexandria database"}, "ground_state": {"method": "r²SCAN", "program": "dft", "energy_above_hull_meV_per_atom": 37}, "notes_on_the_results": {"notes": ["The lowest orders that were compared lie within 1 meV per magnetic atom of each other, so in this method the crystal would order only below about 10 K, if at all, unless other pairs of spins couple more strongly.", "The magnetic order is undecided, since the lowest states are too close to rank with confidence. One of them has opposed spins and no net moment, and the values are for another.", "This is the lowest state found from five collinear starts. With the full k-points, and relaxed only where that promised a gain, the best other state, in which the share of Gd–Gd pairs that are opposed is all at 4.89 Å and 2/3 at 5.36 Å, lies within 0.1 meV per Gd of it. The gap depends on the order: in r²SCAN and on the same k-points, another state, with opposed spins and no net moment, has a gap that is 0.06 eV wider."]}}